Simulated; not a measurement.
{"conductor": "RuAl (CsCl type)", "boundary": "Σ9 (221)[1-10] symmetric tilt boundary", "disorientation_deg": 38.9, "guest": "S in place of Al", "series": ["The resistance that guests add to the Σ9 (221)[1-10] symmetric tilt boundary of RuAl (CsCl type)", "The resistance that S adds to conductors' grain boundaries"], "method": "Landauer transmission at zero bias between two semi-infinite perfect crystals, from plane-wave PAW DFT in our DFT code, in r²SCAN, PBEsol and LAK (the meta-GGA of Lebeda, Aschebrock and Kümmel), all on one structure. The junction's potential comes from a slab of 97 atoms, with about 15 Å or more of each crystal, k-points that span 38 Å or more, a Gaussian smearing of 0.1 eV and no search for lower electronic states. Each crystal's potential comes from a bulk run of its own. The plane waves fade out smoothly around 450 eV in r²SCAN, 360 eV in PBEsol and 570 eV in LAK. The conductance per area, G, is averaged over the electrons' energies at 300 K, with the atoms at rest, and is summed over 767 inequivalent k-points in r²SCAN, which the program refined. With G₁ and G₂ the perfect crystals' ballistic conductances, the specific resistance is 1/G − (1/G₁ + 1/G₂)/2, a formula that takes the arriving electrons' directions to be randomised. 1 fΩ m² is 10⁻¹⁵ Ω m². Those sizes and methods are of the cell with 3.75 guests per nm². The clean boundary has the same cutoffs, in its own repeat.", "structure_found_by": "The clean boundary is flat, ordered and at 0 K. 1,009 trials on interatomic potentials, ranked by the learned potential PET-MAD, proposed its forms, at the crystal's own composition. r²SCAN relaxed the best in a periodic bicrystal, whose boundaries are about 12 Å apart, and this is the lowest that ended soundly, or the simplest that ties with it. It was then set between two perfect crystals at r²SCAN's lattice, which were held at the offset of that bicrystal's grains, and r²SCAN relaxed the 19 Å between them again, in a slab with about 7 Å or more of each. At 1.25 guests per nm², a learned potential proposed the guest's sites, r²SCAN relaxed 4 of them, and the lowest sound one was taken. Each denser cell starts from that site in a smaller repeat, with no new search, so it needn't be the lowest form at its coverage, and whether it would form wasn't calculated. Every cell was relaxed as a bicrystal with guests at one of its two boundaries, whose grains could part and slide, and then between perfect crystals as the clean one was. The guests are an ordered array, and not a random one. The dilute guest had no moment over 0.1 μB, so no cell has spin.", "tests": "On 15 ordered grain boundaries in 11 conductors, 25 Å of each crystal in the slab changed the resistance by at most 0.5%. Relaxing a region about 10 Å thicker around each of those boundaries changed its resistance by at most 2%. As a second code, SIESTA with TBtrans repeated 200 of our smaller ordered boundaries in PBEsol, on the same structures and by the same formula. Of those, 95 had a guest, and 183 were drawn at random. It gave no result on 2 more. Our DFT code's whole resistance differed from SIESTA's by a median 1.3%, and by at most 20%. In seven null tests, in which the guest was the host's own atom in a shaken supercell, the resistance came within 1.5% of the clean boundary's, and our margin for a real change is twice that. Without the refined run, what the guests add in the main method moved by a median 0.2% of the clean boundary's resistance, and by at most 3%, in 51 cells of 19 cases. A null test at copper's coherent twin was then 3.6% off, so without that run the margin is 7% at a boundary that reflects under a tenth.", "lab_check": "We found no usable measurement of what a known amount of an impurity adds to a boundary's resistance. On elemental metals' clean boundaries this method missed its lab check, as in earlier studies, since real polycrystals resisted up to several times as much.", "the_dilute_site": {"about": "In r²SCAN, PBEsol and RPBE, on r²SCAN's structures, scaled to each method's lattice, at a fixed length and at 0 K. A negative energy favours the boundary over the guest's lowest such site in the bulk. In 20 tests, twice the area moved such an energy by about 0.04 eV on average (3 to 6% of the mean size), and by 0.2 eV at most. The lab check above isn't of these energies.", "sort": "in place of Al", "distance_from_the_boundary's_plane_A": 0.0, "segregation_energy_eV": {"r²SCAN": -0.8, "PBEsol": -0.81, "RPBE": -0.82}}, "by_coverage": [{"guests_per_nm2": 1.25, "guests'_spacing_along_their_rows_and_between_those_A": [8.9, 8.9], "doubts": ["Some of these results are doubtful; see the notes after them."], "results": {"r²SCAN": {"specific_resistance_fOhm_m2": 0.898, "conductance_per_fOhm_m2": 0.6161, "perfect_crystal's_ballistic_conductance_per_fOhm_m2": 1.38, "percent_of_channels_reflected": 55.3, "program's_estimate_of_the_k_sum's_error_in_the_conductance_percent": 0.8}, "PBEsol": {"specific_resistance_fOhm_m2": 0.868, "conductance_per_fOhm_m2": 0.6273, "perfect_crystal's_ballistic_conductance_per_fOhm_m2": 1.38, "percent_of_channels_reflected": 54.4, "program's_estimate_of_the_k_sum's_error_in_the_conductance_percent": 0.7}, "LAK": {"specific_resistance_fOhm_m2": 0.943, "conductance_per_fOhm_m2": 0.599, "perfect_crystal's_ballistic_conductance_per_fOhm_m2": 1.38, "percent_of_channels_reflected": 56.5, "program's_estimate_of_the_k_sum's_error_in_the_conductance_percent": 0.8}}, "clean_boundary's_specific_resistance_fOhm_m2": {"r²SCAN": 0.85, "PBEsol": 0.819, "LAK": 0.901}, "added_resistance_fOhm_m2": {"r²SCAN": 0.048, "PBEsol": 0.049, "LAK": 0.042}, "added_as_percent_of_the_clean": {"r²SCAN": 6, "PBEsol": 6, "LAK": 5}, "agreement": "All 3 methods with a value have it raise the resistance, by 5% to 6%.", "in_r²SCAN": {"guest's_neighbours_within_1.25_times_its_shortest_bonds_A": {"Ru": [2.2, 2.2, 2.39, 2.41, 2.49, 2.49]}, "widening_over_the_clean_boundary_A": 0.01, "grains'_slide_from_the_start_A": 0.0, "largest_change_in_a_distance_under_3.5_A_from_the_start_A": 0.01, "guest's_Bader_charge_e": -0.75}, "notes_on_the_results": {"doubts": ["In r²SCAN and PBEsol and LAK this cell or the clean one lacks the second, refined self-consistent run, so their difference is less sure."]}}, {"guests_per_nm2": 3.75, "guests'_spacing_along_their_rows_and_between_those_A": [4.2, 6.3], "doubts": ["Some of these results are doubtful; see the notes after them."], "results": {"r²SCAN": {"specific_resistance_fOhm_m2": 1.23, "conductance_per_fOhm_m2": 0.5117, "perfect_crystal's_ballistic_conductance_per_fOhm_m2": 1.38, "percent_of_channels_reflected": 62.9, "program's_estimate_of_the_k_sum's_error_in_the_conductance_percent": 0.7}, "PBEsol": {"specific_resistance_fOhm_m2": 1.19, "conductance_per_fOhm_m2": 0.5232, "perfect_crystal's_ballistic_conductance_per_fOhm_m2": 1.38, "percent_of_channels_reflected": 62.1, "program's_estimate_of_the_k_sum's_error_in_the_conductance_percent": 0.7}, "LAK": {"specific_resistance_fOhm_m2": 1.27, "conductance_per_fOhm_m2": 0.5003, "perfect_crystal's_ballistic_conductance_per_fOhm_m2": 1.38, "percent_of_channels_reflected": 63.7, "program's_estimate_of_the_k_sum's_error_in_the_conductance_percent": 0.7}}, "clean_boundary's_specific_resistance_fOhm_m2": {"r²SCAN": 0.85, "PBEsol": 0.819, "LAK": 0.901}, "added_resistance_fOhm_m2": {"r²SCAN": 0.378, "PBEsol": 0.367, "LAK": 0.372}, "added_as_percent_of_the_clean": {"r²SCAN": 45, "PBEsol": 45, "LAK": 41}, "agreement": "All 3 methods with a value have it raise the resistance, by 41% to 45%.", "in_r²SCAN": {"guest's_neighbours_within_1.25_times_its_shortest_bonds_A": {"Ru": [2.23, 2.23, 2.31, 2.35, 2.35], "Al": [2.49, 2.49]}, "widening_over_the_clean_boundary_A": -0.02, "grains'_slide_from_the_start_A": 0.0, "largest_change_in_a_distance_under_3.5_A_from_the_start_A": 0.62, "guest's_Bader_charge_e": -0.94}, "notes_on_the_results": {"doubts": ["From its start at the searched site the grains slid by 0.0 Å, and neighbours' distances changed by up to 0.6 Å. So the boundary has changed its form, and the added resistance includes that.", "In r²SCAN and PBEsol and LAK this cell or the clean one lacks the second, refined self-consistent run, so their difference is less sure."]}}], "the_boundary": {"about": "In r²SCAN, for the clean boundary in the periodic bicrystal. A bond joins unlike atoms within 3.23 Å. An atom is disturbed if its neighbours lie, as a root mean square, over a tenth of the shortest bond from their places in either grain.", "lattice_constants_A": [2.983, 2.983, 2.983], "energy_J_m2": 1.582, "excess_volume_A3_per_A2": 0.28, "repeat's_area_A2": 26.7, "the_boundary's_plane_is": "a mirror", "disturbed_atoms_per_nm2": 41.2, "net_bonds_missing_per_nm2": 7.5, "shortest_distances_A": {"bicrystal": {"Al–Al": 2.75, "Al–Ru": 2.34, "Ru–Ru": 2.53}, "bulk": {"Al–Al": 2.98, "Al–Ru": 2.58, "Ru–Ru": 2.98}}}, "structure_at_3.75_guests_per_nm2": {"guest's_place_among_the_atoms_between_counted_from_0": 18, "repeat_in_the_plane_A": [[4.2186, 0.0, 0.0], [2.1093, 6.328, 0.0]], "lower_crystal": {"fills_the_heights_below_A": 2.876, "vectors_A": [[4.2186, 0.0, 0.0], [-2.1093, 6.328, 0.0], [0.0, -2.8124, 0.9943]], "atoms_A": [["Ru", 2.102, 0.005, 6.108], ["Al", 2.102, -0.698, 8.594]]}, "atoms_between_A": [["Ru", 4.211, 2.118, 3.121], ["Al", 2.101, 0.712, 3.62], ["Ru", 2.101, 5.631, 4.123], ["Al", 4.21, 4.226, 4.627], ["Ru", 2.101, 2.83, 5.11], ["Al", 4.212, 1.425, 5.603], ["Ru", 2.104, 0.016, 6.095], ["Al", 2.106, 4.915, 6.643], ["Ru", 4.215, 3.522, 7.11], ["Al", 2.105, 2.132, 7.594], ["Ru", 4.212, 0.725, 8.08], ["Al", 4.22, 5.667, 8.52], ["Ru", 2.117, 4.178, 9.194], ["Al", 4.209, 2.74, 9.573], ["Ru", 2.071, 1.427, 10.248], ["Al", 2.144, 6.315, 10.427], ["Ru", 4.217, 4.853, 10.949], ["Ru", 4.112, 2.18, 12.199], ["S", 2.567, 0.465, 12.199], ["Al", 2.077, 3.606, 12.202], ["Ru", 4.217, 4.854, 13.448], ["Al", 2.144, 6.315, 13.972], ["Ru", 2.071, 1.427, 14.15], ["Al", 4.209, 2.741, 14.825], ["Ru", 2.117, 4.178, 15.205], ["Al", 4.22, 5.667, 15.878], ["Ru", 4.212, 0.725, 16.318], ["Al", 2.105, 2.132, 16.805], ["Ru", 4.215, 3.522, 17.288], ["Al", 2.106, 4.916, 17.756], ["Ru", 2.104, 0.016, 18.303], ["Al", 4.212, 1.425, 18.796], ["Ru", 2.101, 2.83, 19.288], ["Al", 4.211, 4.227, 19.771], ["Ru", 2.101, 5.631, 20.275], ["Al", 2.101, 0.712, 20.779], ["Ru", 4.211, 2.119, 21.277]], "upper_crystal": {"fills_the_heights_above_A": 21.522, "vectors_A": [[-4.2186, 0.0, 0.0], [2.1093, -6.328, 0.0], [0.0, 2.8124, 0.9943]], "atoms_A": [["Ru", 2.102, 0.005, 18.291], ["Al", 2.102, 0.708, 20.776]]}}, "run_times": ["r²SCAN relaxation between two leads, in our DFT code (65 atoms): 10 s on one H200.", "r²SCAN relaxation of a bicrystal and its third vector, in our DFT code, 2 runs (144 atoms): 50 to 142 s each on 32 vCPUs (AMD EPYC 9755).", "r²SCAN relaxation between two leads, in our DFT code, 2 runs (65 to 195 atoms): 55 to 507 s each on 32 vCPUs (AMD EPYC, Intel Xeon).", "r²SCAN transmission in our DFT code (291 atoms): 362 s on one H100.", "PBEsol transmission in our DFT code (291 atoms): 404 s on one H100.", "LAK transmission in our DFT code (291 atoms): 411 s on one H100.", "r²SCAN transmission in our DFT code, 2 runs (97 atoms): 387 to 640 s each on 32 vCPUs (AMD EPYC, Intel Xeon).", "PBEsol transmission in our DFT code, 2 runs (97 atoms): 504 to 656 s each on 32 vCPUs (AMD EPYC, AMD EPYC 9755).", "LAK transmission in our DFT code, 2 runs (97 atoms): 640 to 1,494 s each on 32 vCPUs (AMD EPYC 9755).", "r²SCAN relaxation of a bicrystal and its third vector, in our DFT code, 2 runs (48 atoms): 22 to 71 s each on 16 vCPUs (AMD EPYC, Intel Xeon 6975P-C)."]}